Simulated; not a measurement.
{"formula": "BaZn2Al3", "space_group": "P6/mmm", "property": "Bader charges", "method": {"name": "r²SCAN, with Bader's analysis of the density", "program": "our DFT code", "known_error": "In our tests on over 100 crystals, our DFT code's and VASP's mean charges of an element differed by 0.01 e in the median, and by about 0.3 e at most, in perchlorates, where our DFT code's match a calculation with all the electrons."}, "notes": ["A Bader charge is not an oxidation state: in a salt it's usually smaller, and in an alloy it also counts how the atoms share the space.", "Our own script averages the atoms' charges, and gives any maximum of the density on a bond between two like atoms of a non-metal or metalloid to those atoms.", "Electrons between the atoms, as in an electride, count as an atom's unless the density has a maximum there."], "values": {"mean_charges_e": {"Ba": 1.12, "Zn": -0.84, "Al": 0.19}, "mean_basin_volumes_Å3": {"Ba": 25.8, "Zn": 21.0, "Al": 18.9}}, "structure": {"cell": {"a": 5.829, "c": 4.235}, "sites": [["Ba", "1a", 0, 0, 0], ["Zn", "2c", "1/3", "2/3", 0], ["Al", "3g", 0.5, 0, 0.5]], "relaxed_in": "r²SCAN", "starting_structure": "a calculated one from the Alexandria database"}, "ground_state": {"method": "r²SCAN", "program": "our DFT code", "energy_above_hull_meV_per_atom": 43, "magnetic_order": "none"}, "run_times": {"this_property": ["Our DFT code, r²SCAN single point with Bader charges (6 atoms, 972 k-points): 13 s on 4 vCPUs (AMD EPYC)."]}}